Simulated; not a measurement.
{"formula": "NiSe2", "space_group": "Pa-3", "property": "the elastic constants, and the bulk, shear and Young's moduli, in a hybrid", "method": {"name": "small strains in a hybrid, starting from the crystal as relaxed in HSEsol", "program": "dft", "run_in": "HSEsol", "as_run": ["There are no reliable elastic constants in HSEsol. A cell loses over half of its gap, as it does where the electrons end in another state."], "in_general": "The crystal is strained slightly along each independent direction, in the hybrid that relaxed it and its own magnetic order. Each cell's atoms are relaxed on a coarse k-mesh, and r²SCAN's change of stress on a fine one corrects for that, except in a magnetic or correlated insulator, or where a strain nearly closes r²SCAN's gap. The moduli are Hill's means at 0 K. The DFT code relaxes the crystal and each strained cell's atoms, and gives the stresses. Our own scripts combine them and fit the constants."}, "caution": "Some of these results are doubtful; see the notes after them.", "values": {"bulk_modulus_in_GPa": null, "shear_modulus_in_GPa": null, "Young's_modulus_in_GPa": null}, "structure": {"cell": {"a": 5.993}, "sites": [["Ni", "4a", 0, 0, 0], ["Se", "8c", 0.387, 0.387, 0.387]], "relaxed_in": "HSEsol", "starting_structure": "a measured one from the Crystallography Open Database"}, "notes_on_the_results": {"notes": ["There are no reliable elastic constants in HSEsol. A cell loses over half of its gap, as it does where the electrons end in another state.", "A linear fit to the stresses all the same gives, in GPa, C₁₁ = 159, C₁₂ = 49.0, C₄₄ = 59.5 (atoms relaxed under strains of about 1%, averaged over magnetic domains). Hill's mean of those gives a bulk modulus of 85.6 GPa and a shear modulus of 57.6 GPa. These numbers may be far off, and don't count as results."]}, "run_times": {"this_calculation": ["HSEsol relaxation in a fixed cell for the elastic constants, 7 runs (24 atoms, 18 k-points, spin-polarised): from 20 min (3 steps) to 1.9 h (8 steps) on 32 vCPUs, summing to 5.1 h."]}}